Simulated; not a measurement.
{"formula": "Sr3CrSn2O9", "space_group": "C2/m", "property": "electronic permittivity and Born charges", "method": {"name": "HSE06 perturbation theory, with the ions held, on the structure from r²SCAN+U (U = 1 eV on Cr), in its magnetic order", "program": "dft", "known_error": "In our tests of HSE06 on 15 magnetic insulators, beside four in which it gave no value or didn't finish, the electronic permittivity was typically 6% from the measured one, and no crystal's mean error was much over 10%, except in two compounds of Eu, whose values were 20 and 51% too high."}, "notes": ["The indices and the reflectance, at normal incidence, hold well below the gap and above the vibrations, and the polarisability is by Clausius and Mossotti's relation. A single permittivity is a mean over directions, and the single index and the reflectance follow from the mean electronic permittivity. The principal indices are listed lowest first, and the birefringence is their spread.", "Tensors have x along a and y in the plane of a and b, and a Born tensor is that of the atom at its site's listed position, with a row for each direction of the field. An element's sites are numbered in the structure's order.", "The values leave out spin–orbit coupling.", "The remaining notes are on the crystal's structure and ground state.", "r²SCAN+U can choose the wrong magnetic order, or give one to a crystal that really has none.", "With a U, an order of the d orbitals can distort a crystal far more than it really does."], "caution": "Some of these results are doubtful; see the notes after them.", "structure": {"cell": {"a": 9.8, "b": 5.604, "c": 6.901, "beta": 90.45}, "sites": [["Sr", "2a", 0, 0, 0], ["Sr", "4i", 0.3328, 0, 0.6644], ["Cr", "2c", 0, 0, 0.5], ["Sn", "4i", 0.3351, 0, 0.1737], ["O", "2b", 0, 0.5, 0], ["O", "4e", 0.25, 0.25, 0], ["O", "4i", 0.174, 0, 0.3551], ["O", "8j", 0.0699, 0.2394, 0.6663]], "relaxed_in": "r²SCAN+U (U = 1 eV on Cr)", "starting_structure": "a calculated one from the Alexandria database"}, "values": {"electronic_permittivity": 4.36, "refractive_index": 2.09, "principal_refractive_indices": [2.029, 2.108, 2.126], "birefringence": 0.097, "reflectance_below_the_gap": 0.124, "electronic_polarisability_Å3_per_formula_unit": 23.9, "electronic_permittivity_tensor": [[4.22, 0, 0.15], [0, 4.52, 0], [0.15, 0, 4.34]], "born_charges_e": [{"site": "Sr1", "mean": 2.6, "tensor": [[2.42, 0, 0.06], [0, 2.4, 0], [-0.12, 0, 2.97]]}, {"site": "Sr2", "mean": 2.54, "tensor": [[2.6, 0, 0.01], [0, 2.65, 0], [0.07, 0, 2.36]]}, {"site": "Cr", "mean": 5.49, "tensor": [[4.92, 0, 0.83], [0, 6.39, 0], [0.6, 0, 5.17]]}, {"site": "Sn", "mean": 4.83, "tensor": [[4.67, 0, 0.08], [0, 4.88, 0], [0.24, 0, 4.95]]}, {"site": "O1", "mean": -2.4, "tensor": [[-2.6, 0, 0.48], [0, -1.98, 0], [0.78, 0, -2.61]]}, {"site": "O2", "mean": -2.38, "tensor": [[-2.12, 0.34, -0.37], [0.28, -2.46, 0.44], [-0.43, 0.63, -2.57]]}, {"site": "O3", "mean": -2.4, "tensor": [[-3.33, 0, 1.04], [0, -1.67, 0], [0.84, 0, -2.2]]}, {"site": "O4", "mean": -2.72, "tensor": [[-2.1, -0.78, -0.73], [-0.8, -3.4, -1.22], [-0.68, -1.08, -2.65]]}]}, "ground_state": {"method": "r²SCAN+U", "program": "dft", "energy_above_hull_meV_per_atom": 53, "magnetic_order": "antiferromagnetic"}, "notes_on_the_results": {"notes": ["Where the gap without exact exchange is narrow or closed, as it is here, HSE06's electronic permittivity can be far off.", "The structure's stability wasn't tested in HSE06. In r²SCAN+U a vibration at Γ is imaginary, at 49i cm⁻¹.", "The remaining notes are on the crystal's structure and ground state.", "The crystal's relaxation began in space group P-3m1 with 15 atoms in the primitive cell, and didn't keep that symmetry.", "In our tests on oxides of tetravalent or pentavalent Cr, so narrow a gap in r²SCAN with a U was typically a quarter of HSE06's. So it may be several times too narrow, though the only one that we could set against measurement was too wide."]}, "run_times": {"this_property": ["HSE06 single point (30 atoms, 24 k-points, spin-polarised): 14 min on 16 vCPUs (AMD EPYC).", "HSE06 DFPT permittivity and Born charges with their ground state (30 atoms, 24 k-points, further k-points of its own for the field's response, spin-polarised): 11 min on 32 vCPUs (AMD EPYC).", "Together these used 9.4 vCPU-hours."]}}